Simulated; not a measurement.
{"formula": "Li3Bi", "space_group": "Fm-3m", "property": "Bader charges", "method": {"name": "r²SCAN, with Bader's analysis of the density", "program": "our DFT code", "known_error": "In our tests on over 100 crystals, our DFT code's and VASP's mean charges of an element differed by 0.01 e in the median, and by about 0.3 e at most, in perchlorates, where our DFT code's match a calculation with all the electrons."}, "notes": ["A Bader charge is not an oxidation state: in a salt it's usually smaller, and in an alloy it also counts how the atoms share the space.", "Our own script averages the atoms' charges, and gives any maximum of the density on a bond between two like atoms of a non-metal or metalloid to those atoms.", "The values leave out spin–orbit coupling.", "The remaining notes are on the crystal's structure and ground state.", "A real form can lie above another if it is made at high pressure or temperature. DFT can also misrank two forms, as r²SCAN puts rutile above anatase, and hcp Co above bcc.", "Without spin–orbit coupling, the gap in r²SCAN of a compound of Pb, Bi or Po can be far wider than the real one, as it is in PbTe and Bi₂Te₃.", "With spin–orbit coupling a gap in r²SCAN is usually too narrow, so it needn't be nearer the real one than the gap without."], "caution": "The crystal's structure or ground state is in some doubt; see the notes after the results.", "values": {"mean_charges_e": {"Li": 0.86, "Bi": -2.59}, "mean_basin_volumes_Å3": {"Li": 4.1, "Bi": 62.9}}, "structure": {"cell": {"a": 6.701}, "sites": [["Li", "4a", 0, 0, 0], ["Li", "8c", 0.25, 0.25, 0.25], ["Bi", "4b", 0.5, 0.5, 0.5]], "relaxed_in": "r²SCAN", "starting_structure": "a calculated one from the Materials Project"}, "ground_state": {"method": "r²SCAN", "program": "our DFT code", "energy_above_hull_meV_per_atom": 7, "magnetic_order": "none"}, "notes_on_the_results": {"notes": ["The remaining notes are on the crystal's structure and ground state.", "The crystal lies 7 meV per atom above another structure of this formula, one from the Materials Project in space group P6_3/mmc."]}, "run_times": {"this_property": ["Our DFT code, r²SCAN single point with Bader charges (4 atoms, 8×8×8 k-mesh): 3 s on 4 vCPUs (AMD EPYC)."]}}